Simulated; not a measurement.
{"property": "binding energies and charge levels of a defect pair", "host": "germanium", "formula": "Ge", "space_group": "Fd-3m", "defect": "Si on a site of Ge next to Sn on a site of Ge", "symbol": "Si_Ge–Sn_Ge", "method": "The defects' values and the gaps are calculated by DFT, and not measured. The main ones are the hybrid HSE06's, with r²SCAN's beside them where those were obtained. The program is the DFT code, a plane-wave PAW code, at 420 eV, with one mean-value k-point in each supercell. In every functional the cell is held at r²SCAN's lattice, and the host's sites and the distances between them are r²SCAN's. At each charge r²SCAN relaxed many starts in the small cell (sites, bonds made or broken, spins and random moves), and the best of those in the main cell. HSE06 then relaxed the best few at the charges that might be stable, with further starts where a carrier might settle on one atom. In the main cell the lowest states' energies add r²SCAN's change from that k-point to a 2×2×2 mesh. Charged cells have Kumagai and Oba's correction (Phys. Rev. B 89, 195205), by our own code, with the static permittivity. Band edges are the perfect crystal's in the same functional, a hybrid's from a coarse mesh plus r²SCAN's change to a fine one, and they aren't shifted to the measured gap. As a check of the size, r²SCAN's lowest structures were relaxed again in the large cell. There is no spin–orbit coupling, dispersion term or vibrational energy. Each run's spin is collinear and fixed. Open shells with no net spin were tried only on dangling bonds in a covalent crystal, or where some moments had turned over by themselves. Holes on separate anions were mostly tried only with parallel spins, so their net spin is undecided.", "known_error": "Against 60 measured levels of pairs, most of them in Si and none a deep one in an oxide, this method's HSE06 missed by 0.09 eV on average and by at most 0.42, so close levels or spins may be in the wrong order, and 14 of the 60 came out metastable or at or beyond a band's edge. Against 18 measured binding energies HSE06 missed by 0.21 eV on average and by at most 0.74, nearly always binding too strongly. Other functionals' values weren't checked against measurements. Levels in wide-gap oxides and nitrides are probably less sure, since they move with the share of exact exchange. The large cell moved about 95% of r²SCAN's levels and bindings by 0.09 eV or less, though it tends to move a layered host's further. Searching 61 defects again, with three times the random moves, found a lower state in HSE06 for 5 of them, by 0.2 to 0.5 eV, and at 7 of 183 stable charges.", "definitions": "The two parts are nearest neighbours of their kinds of site, and an interstitial lies beside its partner or on an atom beside it. A binding energy is the separate parts' energy less the pair's, so it's positive where they attract. At a fixed charge the parts share it in the cheapest way that their counted states allow, which may leave a hole (h⁺) or an electron (e⁻) to the crystal. At a given Fermi level each has its own stable charge, and electrons come and go at that level. A neutral defect is the lowest of its neutral state and its charged ones with their carriers given to the crystal, at the band's edge or self-trapped. Each charge has the lowest sites, shape and spin that were found for it, so a level may join states on unlike sites. Levels are thermodynamic. Stable charges, structures and unlabelled values are HSE06's. A level at or just beyond an edge is of a localised state, and may lie inside the real gap, above all where HSE06's is too narrow. Another functional's values are for the same charges, from its own valence band, and may lie outside its own gap. They're left out where no such state was obtained in it, or its lowest isn't counted. A state isn't counted if a carrier has over 30% of its weight spread on the far half of the atoms, so shallow, hydrogen-like levels are missing, and such a donor or acceptor shows as charged across the gap. Nor is one in which the host breaks down at an extreme charge, by joining its anions with more holes than the parts bring or by further atoms leaving their sites, though most that have a milder charge's shape do count, as do most pairs with v_O at +2. Such states weren't searched in full. A state's energy is its cell's less the perfect cell's, with its electrons exchanged at the valence band's top and no reservoir for its atoms. Its nearest atoms are in Å from its middle. An atom's moment is the spin in its share of the cell, which can be a neighbour's dangling bond's. A small v is a vacancy.", "notes_with_values_in_HSE06_unless_they_name_another_method": [], "band_gap_eV": {"HSE06": 0.75, "r2SCAN": 0.35}, "binding_energies": {"at_fixed_charge": [{"reaction": "Si_Ge(0) + Sn_Ge(0) → Si_Ge–Sn_Ge(0)", "binding_eV": {"HSE06": -0.01, "r2SCAN": -0.01, "r2SCAN_in_the_large_cell": -0.01}}], "by_fermi_level_in_HSE06": [{"fermi_level": "the valence band's top", "reaction": "Si_Ge(0) + Sn_Ge(0) → Si_Ge–Sn_Ge(0)", "binding_eV": {"HSE06": -0.01}}, {"fermi_level": "mid-gap", "reaction": "Si_Ge(0) + Sn_Ge(0) → Si_Ge–Sn_Ge(0)", "binding_eV": {"HSE06": -0.01}}, {"fermi_level": "the conduction band's bottom", "reaction": "Si_Ge(0) + Sn_Ge(0) → Si_Ge–Sn_Ge(0)", "binding_eV": {"HSE06": -0.01}}], "between_neutral_defects_in_HSE06": {"binding_eV": {"HSE06": -0.01}, "with_their_carriers_in_the_crystal": []}, "further_apart_in_r2SCAN": {"charge": 0, "about": "Some pairings beyond nearest neighbours, on the nearest pair's kinds of site, each relaxed once at its spin, with no search. A negative energy means that it's bound more strongly.", "pairings": [{"sites_apart_Å": 4.01, "energy_above_the_nearest_pair_eV": {"r2SCAN": -0.02}}, {"sites_apart_Å": 4.71, "energy_above_the_nearest_pair_eV": {"r2SCAN": -0.01}}, {"sites_apart_Å": 5.68, "energy_above_the_nearest_pair_eV": {"r2SCAN": -0.01}}]}}, "stable_charges_in_HSE06": [0], "charge_transition_levels": [], "parts_alone": {"Si_Ge": {"stable_charges_in_HSE06": [0], "charge_transition_levels": []}, "Sn_Ge": {"stable_charges_in_HSE06": [0], "charge_transition_levels": []}}, "states": [{"method": "HSE06, with r²SCAN's change to the finer mesh in its energy", "charge": 0, "stable_for_fermi_levels_eV": [0.0, 0.75], "net_spin_μB": 0, "structure": "One Si lies on a 4-fold site of Ge, with 3 Ge at 2.40 Å and 1 Sn at 2.56 Å. One Sn lies on a 4-fold site of Ge, with 1 Si at 2.56 Å and 3 Ge at 2.59 Å. Those two atoms are 2.56 Å apart.", "energy_eV": {"HSE06": 1927.407}, "of_which_Kumagai_Oba_correction_eV": 0, "nearest_atoms": ["Si 0.74 0.74 -0.74", "Sn -0.74 -0.74 0.74", "Ge -0.73 2.08 -2.08", "Ge 2.08 2.08 0.73", "Ge 2.08 -0.73 -2.08", "Ge -2.25 -2.25 -0.73", "Ge -2.25 0.73 2.25", "Ge 0.73 -2.25 2.25"]}], "search": {"charges_tried": [-2, -1, 0, 1, 2], "r2SCAN_relaxations_in_the_small_cell": 200, "r2SCAN_relaxations_in_the_main_cell": 5, "HSE06_relaxations": 1}, "host_crystal": {"lattice": "relaxed in r²SCAN", "primitive_cell_Å": ["0.0000 2.8377 -2.8377", "-2.8373 -2.8377 0.0000", "0.0000 2.8377 2.8377"], "atoms_Å": ["Ge -2.1280 0.7094 -2.1283", "Ge -0.7093 2.1283 2.1283"], "static_permittivity_in_r2SCAN_xx_yy_zz": [17.6, 17.6, 17.6], "supercells": {"small": {"atoms": 64, "nearest_image_Å": 11.3}, "main": {"atoms": 216, "nearest_image_Å": 17.0, "matrix": [[3, 6, 3], [3, 0, 3], [3, 0, -3]], "k_point": [0.23, -0.23, -0.25]}, "large": {"atoms": 440, "nearest_image_Å": 23.7}}}, "run_times": ["search of many r²SCAN relaxations, four at a time, in the small cell, 7 runs (64 atoms): 961 to 2,501 s each on 16 vCPUs (AMD EPYC, Intel Xeon).", "r²SCAN relaxation, in the main cell: 79 s on 32 vCPUs (AMD EPYC).", "r²SCAN relaxation, in the main cell, 8 runs: 6 to 10 s each on one H100.", "HSE06 band edges, in the primitive cell (2 atoms): 10 s on 32 vCPUs (AMD EPYC).", "r²SCAN band edges, in the primitive cell, 2 runs (2 atoms): 6 to 20 s each on 32 vCPUs (AMD EPYC).", "HSE06 relaxation, in the main cell, 2 runs: 16 to 18 s each on one H100.", "r²SCAN single point, in the main cell on 2×2×2 k-points: 239 s on 32 vCPUs (AMD EPYC).", "r²SCAN single point, in the main cell on 2×2×2 k-points, 5 runs: 11 to 12 s each on one H100.", "r²SCAN single point, in the main cell: 5 s on one H100.", "r²SCAN relaxation, in the large cell, 2 runs: 14 to 17 s each on one H100."]}